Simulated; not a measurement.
{"formula": "KAuCl2", "space_group": "R-3m", "property": "electric field gradients and quadrupole couplings", "method": {"name": "r²SCAN+rVV10", "program": "dft", "known_error": "These runs use's own PAW data, which differ from the ground state's."}, "notes": ["The gradients are for atoms at rest. Vzz is the tensor's principal value of largest size. A coupling is the size of eQVzz/h, for the isotope's tabulated quadrupole moment Q (Stone, IAEA, INDC(NDS)-0833, 2021).", "Spin–orbit coupling is left out, which can move the gradients at and beside Au. In our tests it moved some heavy elements' by next to nothing, and Bi's in Bi₂Se₃ by over half.", "The remaining notes are on the crystal's structure and ground state.", "In our tests on compounds of Rh, Ir, Pd, Pt or Au with oxygen or a halogen, the gap in r²SCAN+rVV10 was typically 30 to 50% narrower than HSE06's, which may itself be too wide.", "With spin–orbit coupling a gap in r²SCAN+rVV10 is usually too narrow, so it needn't be nearer the real one than the gap without."], "values": {"sites": {"K": {"Vzz_1e21_V_per_m2": 0.81, "asymmetry": 0.0, "isotope": "39K", "quadrupole_coupling_size_MHz": 1.18, "highest_NQR_line_MHz": 0.591}, "Au": {"Vzz_1e21_V_per_m2": -38.4, "asymmetry": 0.0, "Vzz_axis": "along c (towards a neighbouring Cl)", "isotope": "197Au", "quadrupole_coupling_size_MHz": 508, "highest_NQR_line_MHz": 254}, "Cl": {"Vzz_1e21_V_per_m2": 16.8, "asymmetry": 0.0, "isotope": "35Cl", "quadrupole_coupling_size_MHz": 33.3, "highest_NQR_line_MHz": 16.6}}}, "structure": {"cell": {"a": 4.718, "c": 22.251}, "sites": [["K", "3a", 0, 0, 0], ["Au", "3b", 0, 0, 0.5], ["Cl", "6c", 0, 0, 0.398]], "relaxed_in": "r²SCAN+rVV10", "starting_structure": "a calculated one from the Open Quantum Materials Database"}, "ground_state": {"method": "r²SCAN+rVV10", "program": "dft", "energy_above_hull_meV_per_atom": 122, "magnetic_order": "none"}, "notes_on_the_results": {"notes": ["By Löwdin's projections in the DFT code, Au's d orbitals hold 9.70 electrons, and dxy + dx²−y² − (dxz + dyz)/2 − dz² is +0.28, with z along the axis of Vzz. These counts move charge from anions to cations, so they compare only between sites with like neighbours, and to about 0.03 electron. A positive imbalance makes Vzz more positive, but uneven p orbitals, which aren't counted, often outweigh it.", "The gradient at Au is less sure than the known error says. Those of linear gold(I) were 11 to 38% too small, and those of square-planar gold(III) up to 1.9 mm/s off, most of all where the measured one is near zero."]}, "run_times": {"this_property": ["r²SCAN+rVV10 single point with electric field gradients (4 atoms, 256 k-points): 10 s on 4 vCPUs (Intel Xeon).", "r²SCAN+rVV10 single point (4 atoms, 256 k-points): 9 s on 4 vCPUs (Intel Xeon).", "Together these used 76 vCPU-seconds."]}}